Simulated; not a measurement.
{"formula": "YWN3", "space_group": "Ama2", "property": "Raman spectrum", "method": {"name": "harmonic modes at Γ, from force constants, Born charges and Raman tensors by perturbation theory in r²SCAN, with Placzek's formula for a powder's areas at 532 nm and 300 K, off resonance", "program": "The DFT code, with our own scripts for the modes, their symmetries and their areas", "known_error": "In our tests on 40 insulators, half of 110 measured Raman lines were met within 1.4%, and nine in ten within 7%; the line of largest area was the one that is measured strongest in 8 of 10 crystals (whose spectra we took from memory), and no efficiency was set against a measured one."}, "notes": ["Strongest means of largest area. Widths aren't calculated, and a narrow line may stand taller.", "Only a few kinds of bond are examined in naming a mode's motion, so it may also stretch others.", "Stability away from Γ wasn't calculated.", "The values leave out spin–orbit coupling.", "The remaining notes are on the crystal's structure and ground state.", "The gap in r²SCAN is typically 20 to 30% too narrow, by our tests."], "caution": "Some of these results are doubtful; see the notes after them.", "values": {"lines_allowed_by_symmetry": 27, "strongest_line_cm-1": 109, "strongest_line_percent_of_area": 19, "strongest_line_efficiency_1e-9_per_cm_per_sr": 990, "total_efficiency_1e-9_per_cm_per_sr": 5300, "lines": [{"frequency_cm-1": 71, "symmetry": "B2", "area_percent_of_strongest": 2, "kinetic_energy_and_motion": "W 51%, Y 34%"}, {"frequency_cm-1": 107, "symmetry": "A1", "area_percent_of_strongest": 16, "kinetic_energy_and_motion": "Y 82%, N 17%"}, {"frequency_cm-1": 109, "symmetry": "A2", "area_percent_of_strongest": 100, "kinetic_energy_and_motion": "W 53%, Y 42%"}, {"frequency_cm-1": 144, "symmetry": "B1", "area_percent_of_strongest": "<1", "kinetic_energy_and_motion": "Y 65%, W 33%"}, {"frequency_cm-1": 154, "symmetry": "B2", "area_percent_of_strongest": 5, "kinetic_energy_and_motion": "Y 48%, W 40%"}, {"frequency_cm-1": 157, "symmetry": "A2", "area_percent_of_strongest": 36, "kinetic_energy_and_motion": "Y 56%, W 44%"}, {"frequency_cm-1": 168, "symmetry": "A1", "area_percent_of_strongest": 10, "kinetic_energy_and_motion": "Y 56%, W 31%"}, {"frequency_cm-1": 179, "symmetry": "A1", "area_percent_of_strongest": 19, "kinetic_energy_and_motion": "W 71%, Y 17%"}, {"frequency_cm-1": 192, "symmetry": "B2", "area_percent_of_strongest": 4, "kinetic_energy_and_motion": "Y 80%"}, {"frequency_cm-1": 274, "symmetry": "B2", "area_percent_of_strongest": 10, "kinetic_energy_and_motion": "N 91%"}, {"frequency_cm-1": 306, "symmetry": "A1", "area_percent_of_strongest": 11, "kinetic_energy_and_motion": "N 72%"}, {"frequency_cm-1": 317, "symmetry": "B2", "area_percent_of_strongest": 5, "kinetic_energy_and_motion": "N 87%"}, {"frequency_cm-1": 345, "symmetry": "B1", "area_percent_of_strongest": 2, "kinetic_energy_and_motion": "N 89%"}, {"frequency_cm-1": 381, "symmetry": "A2", "area_percent_of_strongest": 42, "kinetic_energy_and_motion": "N 98%"}, {"frequency_cm-1": 397, "symmetry": "A2", "area_percent_of_strongest": 6, "kinetic_energy_and_motion": "N 97%"}, {"frequency_cm-1": 400, "symmetry": "B1", "area_percent_of_strongest": 59, "kinetic_energy_and_motion": "N 99%"}, {"frequency_cm-1": 418, "symmetry": "A1", "area_percent_of_strongest": 16, "kinetic_energy_and_motion": "N 93%"}, {"frequency_cm-1": 489, "symmetry": "A1", "area_percent_of_strongest": 12, "kinetic_energy_and_motion": "N 93%"}, {"frequency_cm-1": 494, "symmetry": "B2", "area_percent_of_strongest": 5, "kinetic_energy_and_motion": "N 87%; stretches W–N"}, {"frequency_cm-1": 544, "symmetry": "B2", "area_percent_of_strongest": 7, "kinetic_energy_and_motion": "N 91%"}, {"frequency_cm-1": 555, "symmetry": "A1", "area_percent_of_strongest": 29, "kinetic_energy_and_motion": "N 99%; stretches W–N"}, {"frequency_cm-1": 595, "symmetry": "B1", "area_percent_of_strongest": 3, "kinetic_energy_and_motion": "N 97%; stretches W–N"}, {"frequency_cm-1": 748, "symmetry": "A1", "area_percent_of_strongest": 4, "kinetic_energy_and_motion": "N 92%; stretches W–N"}, {"frequency_cm-1": 781, "symmetry": "B2", "area_percent_of_strongest": 2, "kinetic_energy_and_motion": "N 95%; stretches W–N"}, {"frequency_cm-1": 814, "symmetry": "A2", "area_percent_of_strongest": 53, "kinetic_energy_and_motion": "N 99%; stretches W–N"}, {"frequency_cm-1": 917, "symmetry": "B2", "area_percent_of_strongest": 13, "kinetic_energy_and_motion": "N 97%; stretches W–N"}, {"frequency_cm-1": 954, "symmetry": "A1", "area_percent_of_strongest": 67, "kinetic_energy_and_motion": "N 96%; stretches W–N"}], "optical_modes_by_where_symmetry_allows_them": {"Raman": "5A2", "Raman and infrared": "9A1 + 4B1 + 9B2"}, "mean_electronic_permittivity": 6.74}, "structure": {"cell": {"a": 3.746, "b": 14.556, "c": 5.427}, "sites": [["Y", "4b", 0.25, 0.1704, 0], ["W", "4b", 0.25, 0.4117, 0.0486], ["N", "4b", 0.25, 0.0553, 0.6384], ["N", "4b", 0.25, 0.3033, 0.2284], ["N", "4b", 0.25, 0.3827, 0.7273]], "relaxed_in": "r²SCAN", "starting_structure": "a calculated one from the Materials Project"}, "ground_state": {"method": "r²SCAN", "program": "dft", "energy_above_hull_meV_per_atom": 35, "magnetic_order": "none"}, "notes_on_the_results": {"notes": ["The line at 954 cm⁻¹ is 67% as strong as the strongest, so the calculation's error could make them change places.", "In the vibration at 109 cm⁻¹, with the largest move of an atom taken as 0.1 Å, the first-order changes of length include −0.04 to +0.04 Å for W–N (1.79 to 2.15 Å long, and changing most at 1.99) and −0.05 to +0.05 Å for Y–N (2.30 to 2.58 Å long, and changing most at 2.41).", "For the three strongest lines, the sites with at least 15% of the kinetic energy are: W (53%) and Y (42%) in the A2 line at 109 cm⁻¹; N3 (70%) and N2 (26%) in the A1 line at 954 cm⁻¹; N3 (79%) and N2 (18%) in the B1 line at 400 cm⁻¹. An element's sites are numbered in the structure's order.", "With a least direct gap of only 2.02 eV in r²SCAN, the Raman strengths are rough, and in our test a gap of 1.2 eV gave ZnO the wrong strongest line. They grow fast as a gap narrows, so any error in the gap shows in them, and a laser of 2.33 eV that is near the real gap, or above it, gives other strengths, by resonance.", "Polar modes are given at their transverse frequencies, with only the Raman area that is scattered within about 15 cm⁻¹ of those. Their longitudinal and oblique waves scatter at other frequencies, up to 1000 cm⁻¹, and are left out of the lines, the total and the shares.", "The remaining notes are on the crystal's structure and ground state.", "The crystal lies 35 meV per atom above another structure of this formula, one from our own calculations in space group Pnma."]}, "run_times": {"this_property": ["r²SCAN DFPT Γ-point phonons, permittivity and Born charges with their ground state (10 atoms, 96 k-points, further k-points of its own for the field's response): 54 s on 16 vCPUs (Intel Xeon).", "r²SCAN DFPT Raman tensors and χ⁽²⁾ with their ground state (10 atoms, 150 k-points, further k-points of its own for the field's response): 1.9 min on 16 vCPUs (Intel Xeon).", "Together these used 45 vCPU-minutes."]}}